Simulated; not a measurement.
{"formula": "FeN2F2", "space_group": "C2/m", "property": "electronic permittivity and Born charges", "method": {"name": "HSE06 perturbation theory, with the ions held, on the structure from r²SCAN+rVV10, in its magnetic order and averaged over that order's domains", "program": "dft", "known_error": "In our tests of HSE06 on 15 magnetic insulators, beside four in which it gave no value or didn't finish, the electronic permittivity was typically 6% from the measured one, and no crystal's mean error was much over 10%, except in two compounds of Eu, whose values were 20 and 51% too high, but no tested crystal was made of layers or chains."}, "notes": ["The indices and the reflectance, at normal incidence, hold well below the gap and above the vibrations, and the polarisability is by Clausius and Mossotti's relation. A single permittivity is a mean over directions, and the single index and the reflectance follow from the mean electronic permittivity. The principal indices are listed lowest first, and the birefringence is their spread.", "Tensors have x along a and y in the plane of a and b, and a Born tensor is that of the atom at its site's listed position, with a row for each direction of the field.", "The structure's stability wasn't tested in HSE06.", "The remaining notes are on the crystal's structure and ground state.", "Without a U, the gap in r²SCAN+rVV10 of a compound with moments on an open d shell can be several times too narrow.", "r²SCAN+rVV10 can choose the wrong magnetic order, or give one to a crystal that really has none."], "caution": "Some of these results are doubtful; see the notes after them.", "structure": {"cell": {"a": 5.752, "b": 3.249, "c": 7.926, "beta": 107.34}, "sites": [["Fe", "2a", 0, 0, 0], ["N", "4i", 0.4974, 0, 0.4314], ["F", "4i", 0.2894, 0, 0.8847]], "relaxed_in": "r²SCAN+rVV10", "starting_structure": "a calculated one from the Alexandria database"}, "values": {"electronic_permittivity": 2.08, "refractive_index": 1.44, "principal_refractive_indices": [1.425, 1.445, 1.455], "birefringence": 0.03, "reflectance_below_the_gap": 0.033, "electronic_polarisability_Å3_per_formula_unit": 4.46, "electronic_permittivity_tensor": [[2.07, 0, -0.04], [0, 2.09, 0], [-0.04, 0, 2.07]], "born_charges_e": [{"site": "Fe", "mean": 2.18, "tensor": [[2.51, 0, 0.03], [0, 2.58, 0], [0.04, 0, 1.47]]}, {"site": "N", "mean": 0.0, "tensor": [[0, 0, 0], [0, 0, 0], [0.01, 0, 0.01]]}, {"site": "F", "mean": -1.09, "tensor": [[-1.25, 0, -0.02], [0, -1.29, 0], [-0.02, 0, -0.74]]}]}, "ground_state": {"method": "r²SCAN+rVV10", "program": "dft", "energy_above_hull_meV_per_atom": 87, "magnetic_order": "antiferromagnetic"}, "notes_on_the_results": {"notes": ["Light that passes straight through the layers has indices of 1.440 and 1.445, which differ by 0.005.", "Where the gap without exact exchange is narrow or closed, as it is here, HSE06's electronic permittivity can be far off.", "The remaining notes are on the crystal's structure and ground state.", "In its magnetic order, a distortion strains the crystal by up to 2.6% and shifts atoms by up to 0.07 Å, which is averaged out in the structure that is given."]}, "run_times": {"this_property": ["HSE06 single point (10 atoms, 72 k-points, spin-polarised): 33 s on 16 vCPUs (Intel Xeon).", "HSE06 DFPT permittivity and Born charges with their ground state (10 atoms, 72 k-points, further k-points of its own for the field's response, spin-polarised): 3.0 min on 32 vCPUs (Intel Xeon).", "Together these used 1.7 vCPU-hours."]}}